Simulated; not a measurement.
{"formula": "PaHfMoO6", "space_group": "P-31c", "property": "altermagnetism and spin splitting", "method": {"name": "r²SCAN+U (U = 2.7 eV on Mo)", "program": "our DFT code", "known_error": "Its classing of a given order agreed with a second analysis for all 137 antiferromagnets in our tests, and r²SCAN overstated the largest splitting by 40% in the one metal that we set against photoemission (Yang et al., arXiv:2405.12575)."}, "notes": ["These values belong to the calculated collinear order, which may well not be the real one, and another order would have others.", "In the calculated order, spins are opposed in all of the Mo–Mo pairs at 4.36 Å and in none at 5.59 Å. The real crystal's pattern can be another.", "The remaining notes are on the crystal's structure and ground state.", "Few compounds of Pa have been made, so a missing competing phase is likelier than usual.", "In r²SCAN+U, our DFT code puts Mo₂O₃, of which our lists have no measured sample, 0.2 eV per Mo below a mixture of Mo and MoO₂, with the metal at its fitted energy. VASP, whose U acts on other orbitals, puts it 0.1 eV above. So the energy of a reaction in which trivalent Mo changes its valence is unsure by a few tenths of an eV per Mo, which can bear on the energy above the hull.", "The gap in r²SCAN+U may be too narrow, but a U on Mo or W can also open a gap in a crystal that is really a metal.", "r²SCAN+U can choose the wrong magnetic order, or give one to a crystal that really has none."], "caution": "Some of these results are doubtful; see the notes after them.", "structure": {"cell": {"a": 5.593, "c": 8.717}, "sites": [["Pa", "2c", "1/3", "2/3", 0.25], ["Hf", "2d", "2/3", "1/3", 0.25], ["Mo", "2b", 0, 0, 0], ["O", "12i", 0.0134, 0.3424, 0.6291]], "relaxed_in": "r²SCAN+U (U = 2.7 eV on Mo)", "starting_structure": "a calculated one from the Alexandria database"}, "values": {"is_altermagnet": true, "largest_spin_moment_within_a_sphere_μB": 1.87, "wave_type": "g", "mean_splitting_in_the_top_1_eV_of_filled_states_eV": 0.012, "mean_splitting_in_the_bottom_1_eV_of_empty_states_eV": 0.011, "largest_splitting_in_those_filled_states_eV": 0.066, "is_clearly_below_other_sorts_of_order": false, "best_other_order_less_best_altermagnet_meV_per_magnetic_atom": 0.1}, "ground_state": {"method": "r²SCAN+U", "program": "our DFT code", "energy_above_hull_meV_per_atom": 165, "magnetic_order": "antiferromagnetic"}, "notes_on_the_results": {"notes": ["It is an altermagnet, of g-wave type. No translation or inversion takes one spin's atoms to the other's, but a twofold rotation does. So the two spins' bands are split, with a sign that changes across four surfaces through Γ. Of the orders that were searched, the best that isn't an altermagnet lies within 0.5 meV per Mo of it, which is too close to rank. That compares the best order of each sort on the structure and k-points of the search's rougher runs, and so leaves out what each gains by relaxing. An order that alternates from cell to cell is no altermagnet. For each of the 3 distinct ways to double the cell, the one that is most like this order was also run, with no atom moved from this order's own relaxed structure. The lowest of those, which alternates across the (100) planes, lies within 0.5 meV per Mo of it, which is too close to rank. The energy that is given for the best other order counts the lowest of the doubled cells too.", "The splittings leave out spin–orbit coupling, and are between each band and the same band of the other spin at its k-point. A mean splitting is over a mesh of 1,009 k-points that is skewed to keep off the planes where symmetry allows no splitting. The largest splitting found in the top 1 eV of the filled states is 0.066 eV, between −0.31 and −0.24 eV from the valence top, at a point near k = (0.29, 0.1, 0.31). Bands are paired in order of energy, which understates a splitting where they cross. Here k is in the reciprocal axes of the conventional cell."]}, "run_times": {"this_property": ["Our DFT code, r²SCAN+U single point with band energies, 2 runs (18 atoms, 245 k-points, bands at 252 k-points, spin-polarised): 1.9 to 2.0 min each on 16 vCPUs (Intel Xeon).", "Our DFT code, r²SCAN+U single point, 4 runs (spin-polarised): from 24 s (18 atoms, 96 k-points) to 1.8 min (36 atoms, 48 k-points) on 16 vCPUs (Intel Xeon), summing to 4.9 min.", "Together these used 2.3 vCPU-hours."]}}